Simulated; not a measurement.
{"formula": "PbCO3", "space_group": "Pnma", "property": "relaxed structure and ground state", "method": {"name": "BEEF-vdW", "program": "VASP 6.6.1", "in_general": "The crystal is relaxed with density functional theory in VASP, a plane-wave PAW code, using BEEF-vdW, a nonlocal van der Waals functional that was trained on molecules, solids and surfaces, with spin. DFT starts from a learned potential's guess (PET-MAD or PET-OMat) where that lies near the starting structure, and from the starting structure too where the guess goes far. A few collinear magnetic orders are tried wherever a moment survives, and the relaxation keeps the starting symmetry unless such an order lowers it. All this is at 0 K, for perfectly ordered crystals, without zero-point energy, spin–orbit coupling or a Hubbard U. VASP gives the energies, forces and stresses, and our own optimiser moves the atoms and the cell, with the stress corrected for the finite cutoff.", "caveats": ["Spin–orbit coupling, which is left out, may narrow this gap. In our tests on 186 insulators with lead, pooled over methods from PBE and r²SCAN to hybrids and G₀W₀, it took 0.3 eV off the gap in the median, and up to 1.4."]}, "values": {"volume_Å3_per_atom": 14.42, "density_g_per_cm3": 6.16, "formation_energy_eV_per_atom": -1.421, "band_gap_eV": 3.44, "least_direct_gap_eV": 3.44, "magnetic_order": "none"}, "structure": {"cell": {"a": 6.367, "b": 5.277, "c": 8.582}, "sites": [["Pb", "4c", 0.2484, 0.25, 0.0829], ["C", "4c", 0.086, 0.25, 0.7359], ["O", "4c", 0.0948, 0.25, 0.5846], ["O", "8d", 0.0878, 0.0371, 0.8115]], "relaxed_in": "BEEF-vdW", "starting_structure": "a measured one from the Crystallography Open Database", "before_relaxation": {"space_group": "Pnma", "cell": {"a": 6.141, "b": 5.179, "c": 8.492}, "sites": [["Pb", "4c", 0.2456, 0.25, 0.083], ["C", "4c", 0.0872, 0.25, 0.7378], ["O", "4c", 0.0965, 0.25, 0.587], ["O", "8d", 0.0889, 0.0356, 0.814]]}}, "measured": ["Measured at an unlisted temperature: a = 6.141 Å, b = 5.179 Å and c = 8.492 Å (Chevrier et al., Zeitschrift für Kristallographie, 1992; COD 9008411). The relaxed volume is 6.8% larger. In the measured cell, the relaxed fractional coordinates put every atom within 0.03 Å of its measured place."], "notes_on_the_results": {"notes": ["Relaxed PbCO₃: space group Pnma, 20 atoms in the primitive cell, 14.42 Å³ per atom, 6.16 g/cm³", "Neighbours: Pb has 9 O at 2.63 to 2.82 Å. C has 3 O at 1.30 Å. O1 has 1 C at 1.30 Å and 3 Pb (1 at 2.63 and 2 at 2.82 Å). O2 has 1 C at 1.30 Å and 3 Pb (1 at 2.69, 1 at 2.77 and 1 at 2.78 Å). The shortest Pb–C distance is 3.13 Å.", "Formation energy: −1.421 eV per atom, from fcc Pb (space group Fm-3m), graphite (space group P6_3/mmc) and O₂ molecules.", "Magnetism: no moments survive from a start with parallel spins.", "Band gap (BEEF-vdW): 3.44 eV, direct, at Γ. The valence bands are as high at a point near k = (0.3, 0, 0), to within 0.01 eV. Spin–orbit coupling, which is left out, may narrow this gap. In our tests on 186 insulators with lead, pooled over methods from PBE and r²SCAN to hybrids and G₀W₀, it took 0.3 eV off the gap in the median, and up to 1.4. Here k is in the reciprocal axes of the conventional cell."]}, "run_times": {"this_calculation": ["VASP, BEEF-vdW single point (20 atoms, 24 k-points, spin-polarised, light settings): 68 s on 32 vCPUs (AMD EPYC).", "The learned potential PET-OMat, finite-difference Hessian to precondition DFT's relaxation, 2 runs (20 atoms): 9 to 10 s each on 4 vCPUs (AMD EPYC).", "VASP, BEEF-vdW relaxation, 2 runs (20 atoms): 2.9 min (24 k-points, 4 steps) and 3.2 min (72 k-points, 3 steps) on 32 vCPUs (AMD EPYC).", "VASP, BEEF-vdW single point with band energies (20 atoms, 36 k-points, bands at 84 k-points): 2.4 min on 32 vCPUs (Intel Xeon).", "Together these used 5.1 vCPU-hours."]}}